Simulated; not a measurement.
{"formula": "ScTiCu4Zn2", "space_group": "P4/mmm", "property": "plasma frequency and Fermi velocity", "method": {"name": "r²SCAN", "program": "The DFT code and BoltzTraP2 26.3.1", "known_error": "In our tests on 28 metals, its plasma frequencies missed the measured ones by 13% in the median and were mostly too high, most of all in the magnets Fe and FeSn, at 1.7 and 2.6 times the measured."}, "notes": ["BoltzTraP2 interpolated the bands from 180 irreducible k-points. The sums over the Fermi surface are at 300 K, without spin–orbit coupling. The plasma frequency is Drude's, unscreened. All electrons are taken to have one mean free path λ, which isn't calculated. Correlations that make electrons heavier are left out."], "structure": {"cell": {"a": 4.28, "c": 5.989}, "sites": [["Sc", "1a", 0, 0, 0], ["Ti", "1d", 0.5, 0.5, 0.5], ["Cu", "4i", 0, 0.5, 0.2662], ["Zn", "1b", 0, 0, 0.5], ["Zn", "1c", 0.5, 0.5, 0]], "relaxed_in": "r²SCAN", "starting_structure": "a calculated one from the Open Quantum Materials Database"}, "values": {"plasma_frequency_eV": 4.24, "rms_fermi_velocity_1e5_m_per_s": 4.4, "resistivity_times_mean_free_path_1e-16_ohm_m2": 13.1, "lowest_plasma_frequency_eV": 4.14, "highest_plasma_frequency_eV": 4.44, "resistivity_times_mean_free_path_along_best_axis_1e-16_ohm_m2": 12.0, "resistivity_times_mean_free_path_along_worst_axis_1e-16_ohm_m2": 13.8}, "ground_state": {"method": "r²SCAN", "program": "dft", "energy_above_hull_meV_per_atom": 11, "magnetic_order": "none"}, "notes_on_the_results": {"notes": ["The plasma frequency is 4.14 eV in the ab plane and 4.44 along c, with a root mean square of 4.24. On their own k-mesh, these sums have 0.49 states per eV and atom at the Fermi level.", "The resistivity times λ is 13.8 × 10⁻¹⁶ Ω m² in the ab plane and 12.0 along c, with a harmonic mean of 13.1."]}, "run_times": {"this_property": ["r²SCAN single point with band energies, 2 runs (8 atoms, 392 k-points): 18 s (bands at 75 k-points) and 20 s (bands at 180 k-points) on 4 vCPUs (AMD EPYC).", "r²SCAN single point with band energies (8 atoms, 392 k-points, bands at 320 k-points): 13 s on 16 vCPUs (AMD EPYC).", "BoltzTraP2, band interpolation and Boltzmann transport, 2 runs (8 atoms, 6 bands): 5 s (75 irreducible k-points) and 6 s (180 irreducible k-points) on 4 vCPUs (AMD EPYC).", "Together these used 6.7 vCPU-minutes."]}}